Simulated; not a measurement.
{"formula": "BaLaZn2Ge2", "space_group": "P-3m1", "property": "Bader charges", "method": {"name": "r²SCAN, with Bader's analysis of the density", "program": "our DFT code", "known_error": "In our tests on over 100 crystals, our DFT code's and VASP's mean charges of an element differed by 0.01 e in the median, and by about 0.3 e at most, in perchlorates, where our DFT code's match a calculation with all the electrons."}, "notes": ["A Bader charge is not an oxidation state: in a salt it's usually smaller, and in an alloy it also counts how the atoms share the space.", "Our own script averages the atoms' charges, and gives any maximum of the density on a bond between two like atoms of a non-metal or metalloid to those atoms.", "Electrons between the atoms, as in an electride, count as an atom's unless the density has a maximum there."], "values": {"mean_charges_e": {"Ba": 1.25, "La": 1.5, "Zn": -0.22, "Ge": -1.15}, "mean_basin_volumes_Å3": {"Ba": 29.1, "La": 23.5, "Zn": 20.3, "Ge": 29.3}}, "structure": {"cell": {"a": 4.331, "c": 9.343}, "sites": [["Ba", "1a", 0, 0, 0], ["La", "1b", 0, 0, 0.5], ["Zn", "2d", "1/3", "2/3", 0.2772], ["Ge", "2d", "1/3", "2/3", 0.7309]], "relaxed_in": "r²SCAN", "starting_structure": "a calculated one from the Alexandria database"}, "ground_state": {"method": "r²SCAN", "program": "our DFT code", "energy_above_hull_meV_per_atom": 5, "magnetic_order": "none"}, "run_times": {"this_property": ["Our DFT code, r²SCAN single point with Bader charges (6 atoms, 882 k-points): 23 s on 4 vCPUs (AMD EPYC)."]}}